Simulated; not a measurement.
{"formula": "Y8C3Te2", "space_group": "P-1", "property": "Bader charges", "method": {"name": "r²SCAN, with Bader's analysis of the density", "program": "our DFT code", "known_error": "In our tests on over 100 crystals, our DFT code's and VASP's mean charges of an element differed by 0.01 e in the median, and by about 0.3 e at most, in perchlorates, where our DFT code's match a calculation with all the electrons."}, "notes": ["Sites are numbered by element in the order of the structure's list, and are given only where an element's atoms differ by 0.05 e or more.", "A Bader charge is not an oxidation state: in a salt it's usually smaller, and in an alloy it also counts how the atoms share the space.", "Our own script averages the atoms' charges, and gives any maximum of the density on a bond between two like atoms of a non-metal or metalloid to those atoms.", "Electrons between the atoms, as in an electride, count as an atom's unless the density has a maximum there.", "The values leave out spin–orbit coupling."], "caution": "The crystal's structure or ground state is in some doubt; see the notes after the results.", "structure": {"cell": {"a": 6.535, "b": 7.295, "c": 7.373, "alpha": 104.38, "beta": 91.88, "gamma": 99.54}, "sites": [["Y", "2i", 0.1247, 0.8244, 0.6987], ["Y", "2i", 0.1517, 0.806, 0.1814], ["Y", "2i", 0.3673, 0.1914, 0.0464], ["Y", "2i", 0.4078, 0.1977, 0.5385], ["C", "1a", 0, 0, 0], ["C", "2i", 0.4831, 0.0072, 0.7541], ["Te", "2i", 0.2397, 0.4951, 0.8344]], "relaxed_in": "r²SCAN", "starting_structure": "a calculated one from the Alexandria database"}, "values": {"mean_charges_e": {"Y": 1.34, "C": -2.46, "Te": -1.67}, "charges_of_unlike_sites_e": {"Y1": 1.33, "Y2": 1.38, "Y3": 1.63, "Y4": 1.02}, "mean_basin_volumes_Å3": {"Y": 22.2, "C": 22.1, "Te": 45.6}}, "ground_state": {"method": "r²SCAN", "program": "our DFT code", "energy_above_hull_meV_per_atom": 69, "magnetic_order": "antiferromagnetic", "kind_of_order_is_decided_in_this_method": false}, "notes_on_the_results": {"notes": ["The remaining notes are on the crystal's structure and ground state.", "The crystal's relaxation began in space group C2/m with 13 atoms in the primitive cell, and didn't keep that symmetry.", "DFT often gives a metal weak moments that the real one lacks, so this one's may not be real."]}, "run_times": {"this_property": ["Our DFT code, r²SCAN single point with Bader charges (26 atoms, 192 k-points, spin-polarised): 4.8 min on 16 vCPUs (Intel Xeon)."]}}